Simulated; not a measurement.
{"formula": "Ra2SiPo2S2", "space_group": "P2_1/m", "property": "electric field gradients and quadrupole couplings", "method": {"name": "r²SCAN+rVV10", "program": "dft", "known_error": "In our tests on 74 crystals, 83 quadrupole couplings of various elements lay typically 10% from the measured ones, and within 25% four times in five, though small ones can be far off."}, "notes": ["The gradients are for atoms at rest. Vzz is the tensor's principal value of largest size. A coupling is the size of eQVzz/h, for the isotope's tabulated quadrupole moment Q (Stone, IAEA, INDC(NDS)-0833, 2021). A site's number counts its element's sites in the structure's order.", "Spin–orbit coupling is left out, which can move the gradients at and beside Po. In our tests it moved some heavy elements' by next to nothing, and Bi's in Bi₂Se₃ by over half.", "The remaining notes are on the crystal's structure and ground state.", "Nearly all the compounds of Po and Ra from which the hull is built are copies of like elements' compounds, so a missing competing phase is likelier than usual.", "Without spin–orbit coupling, the gap in r²SCAN+rVV10 of a compound of Pb, Bi or Po can be far wider than the real one, as it is in PbTe and Bi₂Te₃.", "With spin–orbit coupling a gap in r²SCAN+rVV10 is usually too narrow, so it needn't be nearer the real one than the gap without."], "values": {"sites": {"Ra1": {"Vzz_1e21_V_per_m2": 15.6, "asymmetry": 0.08}, "Ra2": {"Vzz_1e21_V_per_m2": 8.79, "asymmetry": 0.77}, "Si": {"Vzz_1e21_V_per_m2": 1.26, "asymmetry": 0.43}, "Po1": {"Vzz_1e21_V_per_m2": 105, "asymmetry": 0.1}, "Po2": {"Vzz_1e21_V_per_m2": 110, "asymmetry": 0.18}, "S": {"Vzz_1e21_V_per_m2": 10.3, "asymmetry": 0.04, "Vzz_axis": "towards a neighbouring Si", "isotope": "33S", "quadrupole_coupling_size_MHz": 17.3, "highest_NQR_line_MHz": 8.63}}}, "structure": {"cell": {"a": 7.458, "b": 7.229, "c": 9.436, "beta": 108.44}, "sites": [["Ra", "2e", 0.2118, 0.25, 0.0552], ["Ra", "2e", 0.2077, 0.25, 0.5481], ["Si", "2e", 0.7982, 0.25, 0.7012], ["Po", "2e", 0.618, 0.25, 0.8994], ["Po", "2e", 0.6289, 0.25, 0.4123], ["S", "4f", 0.0198, 0.5146, 0.2507]], "relaxed_in": "r²SCAN+rVV10", "starting_structure": "a guess, made by putting other elements into another crystal's structure, with its cell estimated from like compounds, by learned potentials and a fit to DFT's volumes"}, "ground_state": {"method": "r²SCAN+rVV10", "program": "dft", "energy_above_hull_meV_per_atom": 2, "magnetic_order": "none"}, "notes_on_the_results": {"notes": ["Among the atoms of S, Vzz lies along 2 different directions.", "By Löwdin's projections, S's p orbital along the axis of Vzz holds 1.35 electrons, and the two across it 1.67 each on average. These counts move charge from anions to cations, so they compare only between sites with like neighbours, and to about 0.03 electron. In our tests such counts followed large changes of a gradient, but not always those of about 10%.", "We haven't compared a gradient at Ra1, Ra2, Po1 and Po2 with measurement, so the known error doesn't cover it."]}, "run_times": {"this_property": ["r²SCAN+rVV10 single point with electric field gradients (14 atoms, 80 k-points): 19 s on 16 vCPUs (Intel Xeon).", "r²SCAN+rVV10 single point (14 atoms, 80 k-points): 28 s on 16 vCPUs (Intel Xeon).", "Together these used 13 vCPU-minutes."]}}